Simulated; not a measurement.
{"formula": "CaMgGa2", "space_group": "P4/mmm", "property": "Bader charges", "method": {"name": "r²SCAN, with Bader's analysis of the density", "program": "our DFT code", "known_error": "In our tests on over 100 crystals, our DFT code's and VASP's mean charges of an element differed by 0.01 e in the median, and by about 0.3 e at most, in perchlorates, where our DFT code's match a calculation with all the electrons."}, "notes": ["A Bader charge is not an oxidation state: in a salt it's usually smaller, and in an alloy it also counts how the atoms share the space.", "Our own script averages the atoms' charges, and gives any maximum of the density on a bond between two like atoms of a non-metal or metalloid to those atoms.", "Electrons between the atoms, as in an electride, count as an atom's unless the density has a maximum there."], "structure": {"cell": {"a": 3.467, "c": 6.998}, "sites": [["Ca", "1a", 0, 0, 0], ["Mg", "1b", 0, 0, 0.5], ["Ga", "2h", 0.5, 0.5, 0.2907]], "relaxed_in": "r²SCAN", "starting_structure": "a calculated one from the Alexandria database"}, "values": {"mean_charges_e": {"Ca": 1.3, "Mg": 1.53, "Ga": -1.41}, "mean_basin_volumes_Å3": {"Ca": 14.8, "Mg": 6.6, "Ga": 31.4}}, "ground_state": {"method": "r²SCAN", "program": "our DFT code", "energy_above_hull_meV_per_atom": 100, "magnetic_order": "none"}, "notes_on_the_results": {"notes": ["The remaining notes are on the crystal's structure and ground state.", "Another structure of this formula, one from Alexandria in space group Pnma, lies 73 meV per atom below the crystal."]}, "run_times": {"this_property": ["Our DFT code, r²SCAN single point with Bader charges (4 atoms, 2,560 k-points): 31 s on 4 vCPUs (Intel Xeon)."]}}